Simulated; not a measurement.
{"formula": "InGa3N4", "space_group": "Cm", "property": "point defect", "of": {"defect": "Mg on Ga's site", "site": ["Ga", "2a", 0.7542, 0, 0.0913]}, "method": {"name": "HSE06 supercell at one k-point, with the atoms held where r²SCAN left them after a search in PBEsol, and corrected for its size", "program": "VASP 6.6.1, with our DFT code for the band gap and the permittivities, and pydefect 0.10.1 for the correction", "known_error": "Only two deep acceptors' levels were checked, which were 0.06 and 0.13 eV deeper than measured."}, "notes": ["Only the nearest neighbours are listed, so longer bonds may be left out.", "A shallow level's depth isn't the hybrid's own, since the model takes its mass and permittivity from the study in r²SCAN.", "The remaining notes are on the crystal's structure and ground state.", "The gap in r²SCAN is typically 20 to 30% too narrow, by our tests."], "caution": "Some of these results are doubtful; see the notes after them.", "structure": {"cell": {"a": 12.063, "b": 3.266, "c": 5.681, "beta": 117.8}, "sites": [["In", "2a", 0, 0, 0], ["Ga", "2a", 0.2459, 0, 0.5812], ["Ga", "2a", 0.4981, 0, 0.5038], ["Ga", "2a", 0.7542, 0, 0.0913], ["N", "2a", 0.1994, 0, 0.1997], ["N", "2a", 0.4265, 0, 0.7427], ["N", "2a", 0.6864, 0, 0.6925], ["N", "2a", 0.9374, 0, 0.2919]], "relaxed_in": "r²SCAN", "starting_structure": "an ordered model of a disordered alloy, made by putting other elements into a structure from the Materials Project or the Crystallography Open Database and relaxing it with the learned potential PET-OMat"}, "values": {"host_band_gap_eV": 2.18, "stable_charges": [0, -1], "transition_levels": [{"charges": "0/-1", "above_valence_band_eV": 0.07, "below_conduction_band_eV": 2.11, "kind": "shallow acceptor"}]}, "ground_state": {"method": "r²SCAN", "program": "our DFT code", "energy_above_hull_meV_per_atom": 55, "magnetic_order": "none"}, "notes_on_the_results": {"notes": ["Charges from +1 to −1 were calculated, in a supercell of 72 atoms whose images lie 9.8 Å apart. There, at one mean-value k-point, away from Γ, VASP relaxed eight defect structures with PBEsol, and then, with r²SCAN, the best at each charge that the defect held. A relaxation stops, often at its first step in the second functional, once it is predicted to gain under 4 meV more in the first or 8 meV in the second, and that gain is counted. One that runs out of steps may have up to 50 meV left. The size correction (after Kumagai and Oba) uses a static permittivity of 10.6 to 11.5 by axis. Of three sites it is on the one that is lowest at a charge of −1, by 0.05 and 0.19 eV in PBEsol. Its other charges were started only there, and on another site its levels may differ.", "VASP then ran HSE06 on two of the defect's structures and on the perfect cell, with the atoms held. Those are the states that were stable in r²SCAN or might become so, and the hybrid hasn't tested any other charge. The valence-band top is the perfect cell's highest level, moved by r²SCAN's step from its k-point to the true top, and the gap of 2.2 eV is HSE06's by our DFT code.", "As the Fermi level rises through the gap, the defect's charge goes from 0 to −1. (0/−1) is shallow: no deeper state of its hole was found, and a hydrogen-like model with a calculated band mass of 0.63 free-electron masses binds it by roughly 0.073 eV. No positive state was found to be stable in the gap.", "Counting from the valence-band top, the study from r²SCAN's energies, in the same gap, has (0/−1) shallow, about 0.073 eV from the valence-band top by a hydrogen-like model.", "At a charge of −1, it has 4 N at 2.05 to 2.12 Å, where Ga had 4 N at 1.96 to 2.02 Å.", "In HSE06 some of the charge is in a band at a charge of 0, so that state is left out.", "These further numbers aren't settled. A state at a charge of 0 isn't counted, since some of the charge is in a band. If it is counted, then by HSE06's own states, at 0 and −1, (0/−1) lies 0.17 eV above the valence-band top. The energy of so spread a hole depends on the cell. At its one k-point, the perfect crystal's highest filled level lies 0.16 eV below the valence-band top, and the hole gains up to 0.15 eV by exchange with itself."]}, "run_times": {"this_property": ["Our DFT code, r²SCAN single point (8 atoms, 96 k-points): 4 s on 4 vCPUs (AMD EPYC).", "Our DFT code, HSE06 single point with band energies (8 atoms, 225 k-points, bands at 1 k-point): 77 s on 16 vCPUs (AMD EPYC).", "Our DFT code, r²SCAN single point with band energies (8 atoms, 225 k-points, bands at 4 k-points): 9 s on 4 vCPUs (AMD EPYC).", "Our DFT code, r²SCAN DFPT Γ-point phonons, permittivity and Born charges with their ground state (8 atoms, 240 k-points, 1,080-point k-mesh for the density and further k-points of its own for the field's response): 61 s on 16 vCPUs (AMD EPYC).", "pydefect, finite-size charge corrections, 10 runs: 2 to 3 s each on 4 vCPUs, summing to 21 s.", "Its runs, timed or not, include those on the perfect crystal, and the semilocal search for the defect's structures."]}}